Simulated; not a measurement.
{"formula": "GeSiAsP", "space_group": "P3m1", "property": "lattice thermal conductivity", "of": {"temperature_K": 300}, "method": {"name": "the phonons' Boltzmann equation with three-phonon, four-phonon and isotope scattering, and wave-like tunnelling between branches, on forces from r²SCAN+rVV10", "program": "The DFT code, phono3py 4.13 and FourPhonon 1.3, with our own scripts for the force constants", "known_error": "In our test of r²SCAN+rVV10 near 300 K on 14 crystals of layers or chains, and none of molecules, it was typically a factor of 1.4 from the measured value, and mostly too high."}, "notes": ["The conductivity is a mean over directions, for the perfect lattice as it is at 0 K, whether or not that survives to this temperature.", "The force constants were fitted to the forces in 150 randomly displaced supercells, with Born charges found by perturbation theory with r²SCAN.", "Across weak bonds the value is the least sure: in three layered crystals, other random supercells moved it by 11 to 24%, and the ratio of the best direction to the worst by up to 37%.", "The strongest bonds set the cubic forces' share, which says little of a loosely held atom.", "The carriers' medians are weighted by the heat that each mode carries, and that of the free path needn't be the product of the other two. These medians follow whichever modes still carry the heat, so more scattering can raise them.", "The carriers' speed along a direction is only its part that way, and the figures that name no direction are of the mean.", "Branches are counted from the lowest at each wavevector.", "The phonons' mesh has 3,969 wavevectors, and a listed mode's share of the heat is that of all its equivalent wavevectors together. The modes nearest Γ also stand for the longer waves that the mesh misses, so their shares, and those of the lowest frequencies, depend on the mesh.", "The grains' walls are taken to scatter every phonon. The values by axis within one grain include tunnelling.", "The crystal is taken as perfectly ordered, and any mixing of its elements on one kind of site, as in a solid solution, would usually lower the conductivity, and greatly if their masses differ widely.", "Wavevectors q are in the reciprocal axes of the conventional cell."], "caution": "Some of these results are doubtful; see the notes after them.", "structure": {"cell": {"a": 3.648, "c": 7.765}, "sites": [["Ge", "1a", 0, 0, 0], ["Si", "1a", 0, 0, 0.3059], ["As", "1b", "1/3", "2/3", 0.8506], ["P", "1c", "2/3", "1/3", 0.4272]], "relaxed_in": "r²SCAN+rVV10", "starting_structure": "a calculated one from the Alexandria database"}, "values": {"conductivity_W_per_m_K": 43, "conductivity_by_axis_W_per_m_K": {"a": 62, "b": 62, "c": 4.2}, "isotopically_pure_conductivity_W_per_m_K": 46, "conductivity_in_100_nm_grains_W_per_m_K": 16, "conductivity_by_axis_within_one_100_nm_grain_W_per_m_K": {"a": 23, "b": 23, "c": 1.1}, "frequency_below_which_heat_is_carried_in_100_nm_grains_cm-1": {"50%": 90, "90%": 193}, "percent_of_heat_by_the_lowest_three_branches_in_100_nm_grains": 60, "lattice_thermal_diffusivity_mm2_per_s": 27, "isochoric_heat_capacity_MJ_per_m3_K": 1.61, "heat_carriers": {"median_free_path_nm": 200, "median_speed_km_per_s": 2.9, "median_lifetime_ps": 70, "percent_of_heat_capacity_that_carries_half_the_heat": 3.4}, "heat_carriers_along_the_best_direction": {"median_speed_km_per_s": 2.5, "median_lifetime_ps": 68, "percent_of_heat_capacity_that_carries_half_the_heat": 2.2}, "heat_carriers_along_the_worst_direction": {"median_speed_km_per_s": 1.4, "median_lifetime_ps": 220, "percent_of_heat_capacity_that_carries_half_the_heat": 0.06}, "frequency_below_which_heat_is_carried_cm-1": {"50%": 69, "90%": 159}, "percent_of_heat_by_frequency_cm-1": {"0 to 20": 5, "20 to 40": 19, "40 to 60": 16, "60 to 80": 20, "80 to 100": 14, "100 to 120": 5, "120 to 140": 6, "140 to 160": 4, "160 to 180": 4, "180 to 200": 1, "over 200": 4}, "percent_of_heat_by_branch": {"1": 19, "2": 28, "3": 29, "4": 11, "5": 9, "6": 2, "7 to 12": 1}, "modes_that_carry_the_most_heat": [{"branch": 3, "at": "q = (1/21, 0, 0)", "equivalent_wavevectors": 6, "frequency_cm-1": 31, "speed_km_per_s": 5.9, "lifetime_ps": 230, "percent_of_heat": 2.7}, {"branch": 3, "at": "q = (0, 1/21, 1/9)", "equivalent_wavevectors": 6, "frequency_cm-1": 31, "speed_km_per_s": 5.7, "lifetime_ps": 260, "percent_of_heat": 2.4}, {"branch": 3, "at": "q = (1/21, 1/21, 1/9)", "equivalent_wavevectors": 12, "frequency_cm-1": 52, "speed_km_per_s": 5.1, "lifetime_ps": 120, "percent_of_heat": 1.4}, {"branch": 3, "at": "q = (1/21, 0, 1/9)", "equivalent_wavevectors": 6, "frequency_cm-1": 33, "speed_km_per_s": 5.7, "lifetime_ps": 140, "percent_of_heat": 1.4}, {"branch": 2, "at": "q = (1/21, 0, 0)", "equivalent_wavevectors": 6, "frequency_cm-1": 19, "speed_km_per_s": 3.7, "lifetime_ps": 250, "percent_of_heat": 1.2}, {"branch": 3, "at": "q = (0, 0, 1/9)", "equivalent_wavevectors": 2, "frequency_cm-1": 12, "speed_km_per_s": 2.4, "lifetime_ps": 1500, "percent_of_heat": 1.1}, {"branch": 2, "at": "q = (1/21, 0, 1/9)", "equivalent_wavevectors": 6, "frequency_cm-1": 18, "speed_km_per_s": 3.5, "lifetime_ps": 290, "percent_of_heat": 1.0}, {"branch": 3, "at": "q = (1/21, 1/21, 2/9)", "equivalent_wavevectors": 12, "frequency_cm-1": 53, "speed_km_per_s": 4.8, "lifetime_ps": 92, "percent_of_heat": 0.9}], "heat_capacity_weighted_anharmonic_linewidth_percent_of_frequency": 0.38, "cubic_forces_at_classical_thermal_displacements_percent_of_harmonic": 15, "four_phonon_percent_of_heat_carrying_phonons_scattering": 8, "tunnelling_percent_of_conductivity": 0}, "ground_state": {"method": "r²SCAN+rVV10", "program": "dft", "energy_above_hull_meV_per_atom": 53, "magnetic_order": "none"}, "notes_on_the_results": {"notes": ["The conductivity would be 12% higher without four-phonon scattering, and 12% lower in the relaxation-time approximation.", "Our own correction for the longest sound waves, which phono3py's mesh samples poorly, gives 5% of the conductivity.", "By the fitted force constants, the lowest optical mode at Γ is 87 cm⁻¹, moving the atoms mostly perpendicular to c, with 38% of its kinetic energy on P, 33% on Si, 16% on As and 13% on Ge; and the lowest mode of the waves that double the cell, at A, is 21 cm⁻¹, moving the atoms mostly perpendicular to c, with 37% of its kinetic energy on As, 37% on Ge, 13% on P and 12% on Si. Under 40 cm⁻¹ the fit can be off by tens of cm⁻¹, and can hide a weak instability. A mode can be low because its atoms are heavy, so these shares needn't show which atom is held most loosely.", "A separate calculation of its harmonic spectrum, by frozen waves, found no imaginary mode at its own wavevectors.", "The remaining notes are on the crystal's structure and ground state.", "In r²SCAN+rVV10, a gap as narrow as this crystal's is often half the real one, or less."]}, "run_times": {"this_property": ["Drawing of randomly displaced supercells: 2 s on 4 vCPUs (AMD EPYC).", "r²SCAN+rVV10 single point, 50 runs: from 4 s (24 atoms, 18 k-points) to 37 s (32 atoms, 36 k-points) on 16 vCPUs, summing to 7.4 min.", "r²SCAN+rVV10 single point, 104 runs: from 6 s (16 atoms, 18 k-points) to 28 s (28 atoms, 10 k-points) on 4 vCPUs, summing to 26 min.", "r²SCAN DFPT permittivity and Born charges with their ground state (4 atoms, 243 k-points, further k-points of its own for the field's response): 2.1 min on 4 vCPUs (Intel Xeon).", "phono3py and FourPhonon, phonon Boltzmann transport with three-phonon scattering and randomly sampled four-phonon processes, after a fit of force constants to given forces (4 atoms, 3,969 three-phonon q-points): 5.8 min on 16 vCPUs (AMD EPYC).", "Together these used 5.4 vCPU-hours."]}}